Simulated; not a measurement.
{"formula": "YPdF5", "space_group": "P-1", "property": "electric field gradients and quadrupole couplings", "method": {"name": "r²SCAN", "program": "dft", "known_error": "In our tests on 74 crystals, 83 quadrupole couplings of various elements lay typically 10% from the measured ones, and within 25% four times in five, though small ones can be far off."}, "notes": ["The gradients are for atoms at rest. Vzz is the tensor's principal value of largest size. A site's number counts its element's sites in the structure's order.", "The remaining notes are on the crystal's structure and ground state.", "In our tests on compounds of Rh, Ir, Pd, Pt or Au with oxygen or a halogen, the gap in r²SCAN was typically 30 to 50% narrower than HSE06's, which may itself be too wide."], "caution": "Some of these results are doubtful; see the notes after them.", "values": {"sites": {"Y": {"Vzz_1e21_V_per_m2": 3.3, "asymmetry": 0.91}, "Pd": {"Vzz_1e21_V_per_m2": null}, "F1": {"Vzz_1e21_V_per_m2": 3.49, "asymmetry": 0.31, "Vzz_axis": "along a (towards a neighbouring Y)"}, "F2": {"Vzz_1e21_V_per_m2": 13.8, "asymmetry": 0.13, "Vzz_axis": "towards a neighbouring Pd"}, "F3": {"Vzz_1e21_V_per_m2": 13.7, "asymmetry": 0.13, "Vzz_axis": "towards a neighbouring Pd"}}}, "structure": {"cell": {"a": 4.328, "b": 5.087, "c": 5.772, "alpha": 91.44, "beta": 99.2, "gamma": 112.87}, "sites": [["Y", "1a", 0, 0, 0], ["Pd", "1g", 0, 0.5, 0.5], ["F", "1d", 0.5, 0, 0], ["F", "2i", 0.1351, 0.3835, 0.8107], ["F", "2i", 0.1772, 0.252, 0.3438]], "relaxed_in": "r²SCAN", "starting_structure": "a calculated one from the Alexandria database"}, "ground_state": {"method": "r²SCAN", "program": "dft", "energy_above_hull_meV_per_atom": 117, "magnetic_order": "none"}, "notes_on_the_results": {"notes": ["In 10²¹ V/m², Vzz comes out as −33.1 (asymmetry 0.02) at Pd. That isn't given as a value, since it's what is left of large parts that cancel, on which our codes have disagreed.", "By Löwdin's projections, F1's p orbital along the axis of Vzz holds 1.84 electrons, and the two across it 1.90 each on average; F2's p orbital along the axis of Vzz holds 1.74 electrons, and the two across it 1.93 each on average; F3's p orbital along the axis of Vzz holds 1.74 electrons, and the two across it 1.93 each on average. These counts move charge from anions to cations, so they compare only between sites with like neighbours, and to about 0.03 electron. In our tests an imbalance of under 0.2 electron followed the gradient poorly.", "Where the asymmetry is near 1, Vzz's sign and axis say little."]}, "run_times": {"this_property": ["r²SCAN single point with electric field gradients (7 atoms, 350 k-points): 12 s on 4 vCPUs (AMD EPYC).", "r²SCAN single point (7 atoms, 350 k-points): 16 s on 4 vCPUs (AMD EPYC).", "Together these used 1.9 vCPU-minutes."]}}